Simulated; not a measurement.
{"series": "A free film of a compound in the phase monoclinic (P2₁/c) with (010) faces, 6 layers of cations thick, in a 1×2 cell, at its crystal's own lattice, bare", "what_changes": "the compound", "about": "These values are gathered from the members' own records, and the series may have further members that aren't given here. A pair of members is compared in the methods that have both. The methods disagree on it if two put it in opposite orders, each by more than any stated margin, and it's otherwise too close to tell if one is within that margin. Signs are counted likewise. A percentage is null where the mean size is within the margin. Agreement between methods doesn't show that they're right.", "quantities": [{"quantity": "the mean surface energy of its two faces, in J/m²", "methods_and_checks": ["Single points, in VASP unless another code is named, on r²SCAN+rVV10 structures that the learned potential PET-MAD searched, at 0 K with static nuclei. One-shot HSE06 is HSE06's energy and levels on r²SCAN+rVV10's orbitals, without self-consistency. r²SCAN+rVV10's bare surface energies, as means over Wulff shapes, against 17 measured on oxides, nearly all by calorimetry on powders: 28% off on average (our mark is 25%), and 7 are too large in size; the changes between them are 79% off (mark 50%), and 37 of 49 go the right way. This missed our marks. The measurements disagree too: monoclinic ZrO2 has 3.45 J/m² by its heat of solution (Radha et al., 2009), and 1.93 by that of adsorbing water (Drazin and Castro, 2015). r²SCAN+rVV10's shifts of the outer atoms, against 18 from diffraction on TiO2, Al2O3, MgO and ZnO: 64% off on average (our mark is 40%), and 12 are too large in size; 16 of 18 have the right sign. This missed our marks. A search with twice the effort, from another seed, found a lower form, by over 0.02 J/m², in 0 of 40 bare films that keep their phase. The largest gain was 0.00 J/m², or 0% of their mean surface energy. The records give the forms so found, but a film with no such start may have missed as much."], "members": [{"member": "HfO2", "r²SCAN+rVV10": 1.796, "r²SCAN": 1.563, "PBEsol": 1.478, "LDA": 1.733, "one-shot HSE06": 1.432, "HSE06": 1.431}, {"member": "ZrO2", "r²SCAN+rVV10": 1.602, "r²SCAN": 1.387, "PBEsol": 1.331, "LDA": 1.581, "one-shot HSE06": 1.294, "HSE06": 1.295}, {"member": "Hf0.5Zr0.5O2", "r²SCAN+rVV10": 1.688, "r²SCAN": 1.464, "PBEsol": 1.396, "LDA": 1.648, "one-shot HSE06": 1.354, "HSE06": 1.354}], "agreement": {"margin": 0.02, "all methods": {"on_each_member's_sign": {"agree": 3, "disagree": 0}, "on_each_pair's_order": {"agree": 3, "disagree": 0}}, "r²SCAN against r²SCAN+rVV10": {"on_each_member's_sign": {"agree": 3, "disagree": 0}, "on_each_pair's_order": {"agree": 3, "disagree": 0}, "mean_difference": -0.224, "mean_absolute_difference_as_percent_of_the_mean_size": 13.2, "mean_absolute_difference_in_changes_between_members_as_percent_of_their_mean_size": 9.3}, "PBEsol against r²SCAN+rVV10": {"on_each_member's_sign": {"agree": 3, "disagree": 0}, "on_each_pair's_order": {"agree": 3, "disagree": 0}, "mean_difference": -0.294, "mean_absolute_difference_as_percent_of_the_mean_size": 17.3, "mean_absolute_difference_in_changes_between_members_as_percent_of_their_mean_size": 24.2}, "LDA against r²SCAN+rVV10": {"on_each_member's_sign": {"agree": 3, "disagree": 0}, "on_each_pair's_order": {"agree": 3, "disagree": 0}, "mean_difference": -0.0413, "mean_absolute_difference_as_percent_of_the_mean_size": 2.4, "mean_absolute_difference_in_changes_between_members_as_percent_of_their_mean_size": 21.6}, "one-shot HSE06 against r²SCAN+rVV10": {"on_each_member's_sign": {"agree": 3, "disagree": 0}, "on_each_pair's_order": {"agree": 3, "disagree": 0}, "mean_difference": -0.335, "mean_absolute_difference_as_percent_of_the_mean_size": 19.8, "mean_absolute_difference_in_changes_between_members_as_percent_of_their_mean_size": 28.9}, "HSE06 against r²SCAN+rVV10": {"on_each_member's_sign": {"agree": 3, "disagree": 0}, "on_each_pair's_order": {"agree": 3, "disagree": 0}, "mean_difference": -0.335, "mean_absolute_difference_as_percent_of_the_mean_size": 19.8, "mean_absolute_difference_in_changes_between_members_as_percent_of_their_mean_size": 29.9}}}, {"quantity": "the film's energy over the compound's usual crystal, in meV per cation", "methods_and_checks": ["Single points, in VASP unless another code is named, on r²SCAN+rVV10 structures that the learned potential PET-MAD searched, at 0 K with static nuclei. One-shot HSE06 is HSE06's energy and levels on r²SCAN+rVV10's orbitals, without self-consistency. r²SCAN+rVV10's bare surface energies, as means over Wulff shapes, against 17 measured on oxides, nearly all by calorimetry on powders: 28% off on average (our mark is 25%), and 7 are too large in size; the changes between them are 79% off (mark 50%), and 37 of 49 go the right way. This missed our marks. The measurements disagree too: monoclinic ZrO2 has 3.45 J/m² by its heat of solution (Radha et al., 2009), and 1.93 by that of adsorbing water (Drazin and Castro, 2015). r²SCAN+rVV10's shifts of the outer atoms, against 18 from diffraction on TiO2, Al2O3, MgO and ZnO: 64% off on average (our mark is 40%), and 12 are too large in size; 16 of 18 have the right sign. This missed our marks. A search with twice the effort, from another seed, found a lower form, by over 0.02 J/m², in 0 of 40 bare films that keep their phase. The largest gain was 0.00 J/m², or 0% of their mean surface energy. The records give the forms so found, but a film with no such start may have missed as much."], "members": [{"member": "HfO2", "r²SCAN+rVV10": 492.2, "r²SCAN": 428.5, "PBEsol": 405.1, "LDA": 475.0, "one-shot HSE06": 392.6, "HSE06": 392.2}, {"member": "ZrO2", "r²SCAN+rVV10": 446.5, "r²SCAN": 386.7, "PBEsol": 371.1, "LDA": 440.8, "one-shot HSE06": 360.8, "HSE06": 361.0}, {"member": "Hf0.5Zr0.5O2", "r²SCAN+rVV10": 466.3, "r²SCAN": 404.6, "PBEsol": 385.7, "LDA": 455.2, "one-shot HSE06": 374.2, "HSE06": 374.0}], "agreement": {"margin": 3.0, "all methods": {"on_each_member's_sign": {"agree": 3, "disagree": 0}, "on_each_pair's_order": {"agree": 3, "disagree": 0}}, "r²SCAN against r²SCAN+rVV10": {"on_each_member's_sign": {"agree": 3, "disagree": 0}, "on_each_pair's_order": {"agree": 3, "disagree": 0}, "mean_difference": -61.7, "mean_absolute_difference_as_percent_of_the_mean_size": 13.2, "mean_absolute_difference_in_changes_between_members_as_percent_of_their_mean_size": 8.5}, "PBEsol against r²SCAN+rVV10": {"on_each_member's_sign": {"agree": 3, "disagree": 0}, "on_each_pair's_order": {"agree": 3, "disagree": 0}, "mean_difference": -81.0, "mean_absolute_difference_as_percent_of_the_mean_size": 17.3, "mean_absolute_difference_in_changes_between_members_as_percent_of_their_mean_size": 25.6}, "LDA against r²SCAN+rVV10": {"on_each_member's_sign": {"agree": 3, "disagree": 0}, "on_each_pair's_order": {"agree": 3, "disagree": 0}, "mean_difference": -11.3, "mean_absolute_difference_as_percent_of_the_mean_size": 2.4, "mean_absolute_difference_in_changes_between_members_as_percent_of_their_mean_size": 25.2}, "one-shot HSE06 against r²SCAN+rVV10": {"on_each_member's_sign": {"agree": 3, "disagree": 0}, "on_each_pair's_order": {"agree": 3, "disagree": 0}, "mean_difference": -92.5, "mean_absolute_difference_as_percent_of_the_mean_size": 19.7, "mean_absolute_difference_in_changes_between_members_as_percent_of_their_mean_size": 30.4}, "HSE06 against r²SCAN+rVV10": {"on_each_member's_sign": {"agree": 3, "disagree": 0}, "on_each_pair's_order": {"agree": 3, "disagree": 0}, "mean_difference": -92.6, "mean_absolute_difference_as_percent_of_the_mean_size": 19.8, "mean_absolute_difference_in_changes_between_members_as_percent_of_their_mean_size": 31.7}}}, {"quantity": "the film's gap, in eV", "methods_and_checks": ["Single points, in VASP unless another code is named, on r²SCAN+rVV10 structures that the learned potential PET-MAD searched, at 0 K with static nuclei. One-shot HSE06 is HSE06's energy and levels on r²SCAN+rVV10's orbitals, without self-consistency. The crystals' ionisation energies in HSE06, one-shot or self-consistent, against 9 from photoemission on oxides and GaN: 7% off on average (our mark is 10%), and 3 are too large in size; the changes between them are 71% off (mark 50%), and 24 of 27 go the right way. This missed our marks. A search with twice the effort, from another seed, found a lower form, by over 0.02 J/m², in 0 of 40 bare films that keep their phase. The largest gain was 0.00 J/m², or 0% of their mean surface energy. The records give the forms so found, but a film with no such start may have missed as much. One-shot gaps are wider than self-consistent ones by 10% in TiO2, 32% in CeO2, and within 5% of them in our other compounds that had both."], "members": [{"member": "HfO2", "r²SCAN+rVV10": 4.39, "one-shot HSE06": 5.64, "HSE06": 5.54}, {"member": "ZrO2", "r²SCAN+rVV10": 4.01, "one-shot HSE06": 5.22, "HSE06": 5.13}, {"member": "Hf0.5Zr0.5O2", "r²SCAN+rVV10": 4.12, "one-shot HSE06": 5.33, "HSE06": 5.24}], "agreement": {"margin": 0.05, "all methods": {"on_each_member's_sign": {"agree": 3, "disagree": 0}, "on_each_pair's_order": {"agree": 3, "disagree": 0}}, "one-shot HSE06 against r²SCAN+rVV10": {"on_each_member's_sign": {"agree": 3, "disagree": 0}, "on_each_pair's_order": {"agree": 3, "disagree": 0}, "mean_difference": 1.22, "mean_absolute_difference_as_percent_of_the_mean_size": 29.3, "mean_absolute_difference_in_changes_between_members_as_percent_of_their_mean_size": 10.5}, "HSE06 against r²SCAN+rVV10": {"on_each_member's_sign": {"agree": 3, "disagree": 0}, "on_each_pair's_order": {"agree": 3, "disagree": 0}, "mean_difference": 1.13, "mean_absolute_difference_as_percent_of_the_mean_size": 27.1, "mean_absolute_difference_in_changes_between_members_as_percent_of_their_mean_size": 7.9}}}, {"quantity": "the crystal's ionisation energy through the film's faces, as their mean, in eV", "methods_and_checks": ["Single points, in VASP unless another code is named, on r²SCAN+rVV10 structures that the learned potential PET-MAD searched, at 0 K with static nuclei. One-shot HSE06 is HSE06's energy and levels on r²SCAN+rVV10's orbitals, without self-consistency. The crystals' ionisation energies in HSE06, one-shot or self-consistent, against 9 from photoemission on oxides and GaN: 7% off on average (our mark is 10%), and 3 are too large in size; the changes between them are 71% off (mark 50%), and 24 of 27 go the right way. This missed our marks. A search with twice the effort, from another seed, found a lower form, by over 0.02 J/m², in 0 of 40 bare films that keep their phase. The largest gain was 0.00 J/m², or 0% of their mean surface energy. The records give the forms so found, but a film with no such start may have missed as much. One-shot gaps are wider than self-consistent ones by 10% in TiO2, 32% in CeO2, and within 5% of them in our other compounds that had both."], "members": [{"member": "HfO2", "r²SCAN+rVV10": 8.27, "one-shot HSE06": 9.0, "HSE06": 9.02}, {"member": "ZrO2", "r²SCAN+rVV10": 8.09, "one-shot HSE06": 8.82, "HSE06": 8.82}, {"member": "Hf0.5Zr0.5O2", "r²SCAN+rVV10": 8.17, "one-shot HSE06": 8.9, "HSE06": 8.91}], "agreement": {"margin": 0.05, "all methods": {"on_each_member's_sign": {"agree": 3, "disagree": 0}, "on_each_pair's_order": {"agree": 3, "disagree": 0}}, "one-shot HSE06 against r²SCAN+rVV10": {"on_each_member's_sign": {"agree": 3, "disagree": 0}, "on_each_pair's_order": {"agree": 3, "disagree": 0}, "mean_difference": 0.73, "mean_absolute_difference_as_percent_of_the_mean_size": 8.9, "mean_absolute_difference_in_changes_between_members_as_percent_of_their_mean_size": 0.0}, "HSE06 against r²SCAN+rVV10": {"on_each_member's_sign": {"agree": 3, "disagree": 0}, "on_each_pair's_order": {"agree": 3, "disagree": 0}, "mean_difference": 0.74, "mean_absolute_difference_as_percent_of_the_mean_size": 9.1, "mean_absolute_difference_in_changes_between_members_as_percent_of_their_mean_size": 11.1}}}, {"quantity": "the mean surface stress, in N/m", "methods_and_checks": ["Single points, in VASP unless another code is named, on r²SCAN+rVV10 structures that the learned potential PET-MAD searched, at 0 K with static nuclei. One-shot HSE06 is HSE06's energy and levels on r²SCAN+rVV10's orbitals, without self-consistency. It hasn't been checked against measurements. A search with twice the effort, from another seed, found a lower form, by over 0.02 J/m², in 0 of 40 bare films that keep their phase. The largest gain was 0.00 J/m², or 0% of their mean surface energy. The records give the forms so found, but a film with no such start may have missed as much."], "members": [{"member": "HfO2", "r²SCAN+rVV10": 3.07}, {"member": "ZrO2", "r²SCAN+rVV10": 2.77}, {"member": "Hf0.5Zr0.5O2", "r²SCAN+rVV10": 2.84}]}]}